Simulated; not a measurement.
{"formula": "VFe", "space_group": "Pm-3m", "property": "Bader charges", "method": {"name": "r²SCAN, with Bader's analysis of the density", "program": "our DFT code", "known_error": "In our tests on over 100 crystals, our DFT code's and VASP's mean charges of an element differed by 0.01 e in the median, and by about 0.3 e at most, in perchlorates, where our DFT code's match a calculation with all the electrons."}, "notes": ["A Bader charge is not an oxidation state: in a salt it's usually smaller, and in an alloy it also counts how the atoms share the space.", "Our own script averages the atoms' charges, and gives any maximum of the density on a bond between two like atoms of a non-metal or metalloid to those atoms.", "Electrons between the atoms, as in an electride, count as an atom's unless the density has a maximum there.", "The remaining notes are on the crystal's structure and ground state.", "r²SCAN puts the magnetic metals Cr, Fe and Co too low in energy beside many of their compounds, so one that has been made can seem unstable, most of all where that element is among its competing phases.", "r²SCAN can give a metal moments that are too large, or that the real one lacks, and can choose the wrong order."], "caution": "The crystal's structure or ground state is in some doubt; see the notes after the results.", "values": {"mean_charges_e": {"V": 0.8, "Fe": -0.8}, "mean_basin_volumes_Å3": {"V": 10.7, "Fe": 14.6}}, "structure": {"cell": {"a": 2.935}, "sites": [["V", "1a", 0, 0, 0], ["Fe", "1b", 0.5, 0.5, 0.5]], "relaxed_in": "r²SCAN", "starting_structure": "a measured one from the Crystallography Open Database"}, "ground_state": {"method": "r²SCAN", "program": "our DFT code", "energy_above_hull_meV_per_atom": 55, "magnetic_order": "ferrimagnetic"}, "notes_on_the_results": {"notes": ["The remaining notes are on the crystal's structure and ground state.", "Learned potentials relaxed some other structures of this formula and put them higher, and DFT didn't calculate them, so one may still be lower."]}, "run_times": {"this_property": ["Our DFT code, r²SCAN single point with Bader charges (2 atoms, 8,788 k-points, spin-polarised): 13 s on 4 vCPUs (AMD EPYC)."]}}